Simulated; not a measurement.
{"formula": "Ti6CoN", "space_group": "P-1", "property": "magnetic ground state among collinear orders", "method": {"name": "r²SCAN", "program": "dft", "known_error": "On metals of V to Ni other than oxides and halides in our tests, it told rightly whether a magnet has a net moment or is an antiferromagnet in 82 of 96, made strong magnets' net moments 14% too large on average, and gave moments to 13 of 22 that have no magnetic order. Its competing phases and elements may have used any of our builds. Put on one zero, their energies agreed within 0.13 meV per atom in nine of ten, but about one magnetic run in fifty ended in another state."}, "notes": ["The moments are spins alone, and a site's is that within a sphere whose radius is about 0.4 of its atom's shortest bond.", "A label such as Ti1 counts that element's sites, in the structure's order.", "Plain r²SCAN's moments in the antiferromagnetic metals that we tested were about right where the measured ones are large, but 1 to 2 μB too high where those are about 2 μB or less. Plain r²SCAN also gives moments, small or large, to many metals that have no magnetic order."], "caution": "Some of these results are doubtful; see the notes after them.", "values": {"magnetic_order": "antiferromagnetic", "kind_of_order_is_decided_in_this_method": false, "net_moment_μB_per_formula_unit": 0.0, "site_moments_μB": {"Ti1": [0.12, -0.12], "Ti2": [0.06, -0.06], "Co": [1.21, -1.21]}, "list_of_orders": [{"order": "parallel spins", "energy_meV_per_magnetic_atom": 0}, {"order": "the ground state's order (spins opposed in all of the Co–Co pairs at 4.64 Å, none at 5.19 Å and all at 5.32 Å)", "energy_meV_per_magnetic_atom": 1.0}, {"order": "spins opposed in half of the Co–Co pairs at 4.64 Å, half at 5.19 Å and half at 5.32 Å", "energy_meV_per_magnetic_atom": 8.2}, {"order": "spins opposed in all of the Co–Co pairs at 4.64 Å, all at 5.19 Å and all at 5.32 Å", "energy_meV_per_magnetic_atom": 13.4}]}, "structure": {"cell": {"a": 4.636, "b": 5.186, "c": 5.309, "alpha": 97.49, "beta": 112.77, "gamma": 91.12}, "sites": [["Ti", "2i", 0.1066, 0.632, 0.2395], ["Ti", "2i", 0.2578, 0.174, 0.5212], ["Ti", "2i", 0.4376, 0.7142, 0.8411], ["Co", "1a", 0, 0, 0], ["N", "1h", 0.5, 0.5, 0.5]], "relaxed_in": "r²SCAN", "starting_structure": "a calculated one from the Alexandria database"}, "ground_state": {"method": "r²SCAN", "program": "dft", "energy_above_hull_meV_per_atom": 87}, "notes_on_the_results": {"notes": ["By their coarse meshes of k-points, the list's energies can be several meV off.", "The magnetic order is undecided, since the lowest states are too close to rank with confidence. One of them has a net moment of 0.5 μB per formula unit, and the values are for another. Spins are opposed in all of the Co–Co pairs at 4.64 Å and in none at 5.19 Å. The spins form alternating (1 0 −1) layers, 4.1 Å apart.", "This is the lowest state found from ten collinear starts. The list's distances and energies, per Co, are from rougher runs with fewer k-points, on the structure relaxed from parallel spins. With the two compared states relaxed and with the full k-points, this state lies 1.9 meV per Co below parallel spins. The list leaves out further states, from +14.9 up."]}}